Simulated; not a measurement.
{"conductor": "Ru (hcp)", "boundary": "(20-21)[1-210] symmetric tilt boundary", "disorientation_deg": 31, "guest": "Al", "series": ["The resistance that guests add to the (20-21)[1-210] symmetric tilt boundary of Ru (hcp)", "The resistance that Al adds to conductors' grain boundaries"], "method": "Landauer transmission at zero bias between two semi-infinite perfect crystals, from plane-wave PAW DFT in our DFT code, in r²SCAN, PBEsol and LAK (the meta-GGA of Lebeda, Aschebrock and Kümmel), all on one structure. The junction's potential comes from a slab of 86 atoms, with about 15 Å or more of each crystal, k-points that span 38 Å or more, a Gaussian smearing of 0.1 eV and no search for lower electronic states. Each crystal's potential comes from a bulk run of its own. The plane waves fade out smoothly around 450 eV in r²SCAN, 360 eV in PBEsol and 570 eV in LAK. The conductance per area, G, is averaged over the electrons' energies at 300 K, with the atoms at rest, and is summed over 1,545 inequivalent k-points in r²SCAN, which the program refined. With G₁ and G₂ the perfect crystals' ballistic conductances, the specific resistance is 1/G − (1/G₁ + 1/G₂)/2, a formula that takes the arriving electrons' directions to be randomised. 1 fΩ m² is 10⁻¹⁵ Ω m². Those sizes and methods are of the cell with 4.18 guests per nm². The clean boundary has the same cutoffs, in its own repeat.", "structure_found_by": "The clean boundary is flat, ordered and at 0 K. 1,447 trials on interatomic potentials, ranked by the learned potential PET-MAD, proposed its forms. r²SCAN relaxed the best in a periodic bicrystal, whose boundaries are about 13 Å apart, and this is the lowest that ended soundly, or the simplest that ties with it. It was then set between two perfect crystals at r²SCAN's lattice, which were held at the offset of that bicrystal's grains, and r²SCAN relaxed the 19 Å between them again, in a slab with about 7 Å or more of each. At 1.39 guests per nm², a learned potential proposed the guest's sites, r²SCAN relaxed 6 of them, and the lowest sound one was taken. Each denser cell starts from that site in a smaller repeat, with no new search, so it needn't be the lowest form at its coverage, and whether it would form wasn't calculated. Every cell was relaxed as a bicrystal with guests at one of its two boundaries, whose grains could part and slide, and then between perfect crystals as the clean one was. The guests are an ordered array, and not a random one. The dilute guest had no moment over 0.1 μB, so no cell has spin.", "tests": "On 15 ordered grain boundaries in 11 conductors, 25 Å of each crystal in the slab changed the resistance by at most 0.5%. Relaxing a region about 10 Å thicker around each of those boundaries changed its resistance by at most 2%. As a second code, SIESTA with TBtrans repeated 200 of our smaller ordered boundaries in PBEsol, on the same structures and by the same formula. Of those, 95 had a guest, and 183 were drawn at random. It gave no result on 2 more. Our DFT code's whole resistance differed from SIESTA's by a median 1.3%, and by at most 20%. In seven null tests, in which the guest was the host's own atom in a shaken supercell, the resistance came within 1.5% of the clean boundary's, and our margin for a real change is twice that. Without the refined run, what the guests add in the main method moved by a median 0.2% of the clean boundary's resistance, and by at most 3%, in 51 cells of 19 cases. A null test at copper's coherent twin was then 3.6% off, so without that run the margin is 7% at a boundary that reflects under a tenth.", "lab_check": "We found no usable measurement of what a known amount of an impurity adds to a boundary's resistance. On elemental metals' clean boundaries this method missed its lab check, as in earlier studies, since real polycrystals resisted up to several times as much.", "the_dilute_site": {"about": "In r²SCAN, PBEsol and RPBE, on r²SCAN's structures, scaled to each method's lattice, at a fixed length and at 0 K. A negative energy favours the boundary over the guest's lowest site in the bulk. In 20 tests, twice the area moved such an energy by about 0.04 eV on average (3 to 6% of the mean size), and by 0.2 eV at most. The lab check above isn't of these energies.", "sort": "in place of Ru", "distance_from_the_boundary's_plane_A": 0.0}, "by_coverage": [{"guests_per_nm2": 1.39, "guests'_spacing_along_their_rows_and_between_those_A": [8.1, 8.9], "doubts": ["Some of these results are doubtful; see the notes after them."], "results": {"r²SCAN": {"specific_resistance_fOhm_m2": 0.565, "conductance_per_fOhm_m2": 0.8123, "perfect_crystal's_ballistic_conductance_per_fOhm_m2": 1.5, "percent_of_channels_reflected": 45.9, "program's_estimate_of_the_k_sum's_error_in_the_conductance_percent": 0.8}, "PBEsol": {"specific_resistance_fOhm_m2": 0.571, "conductance_per_fOhm_m2": 0.8063, "perfect_crystal's_ballistic_conductance_per_fOhm_m2": 1.49, "percent_of_channels_reflected": 46.0, "program's_estimate_of_the_k_sum's_error_in_the_conductance_percent": 0.8}, "LAK": {"specific_resistance_fOhm_m2": 0.565, "conductance_per_fOhm_m2": 0.8133, "perfect_crystal's_ballistic_conductance_per_fOhm_m2": 1.51, "percent_of_channels_reflected": 46.0, "program's_estimate_of_the_k_sum's_error_in_the_conductance_percent": 0.8}}, "clean_boundary's_specific_resistance_fOhm_m2": {"r²SCAN": 0.466, "PBEsol": 0.472, "LAK": 0.466}, "added_resistance_fOhm_m2": {"r²SCAN": 0.099, "PBEsol": 0.099, "LAK": 0.099}, "added_as_percent_of_the_clean": {"r²SCAN": 21, "PBEsol": 21, "LAK": 21}, "agreement": "All 3 methods with a value have it raise the resistance, by 21%.", "in_r²SCAN": {"guest's_neighbours_within_1.25_times_its_shortest_bonds_A": {"Ru": [2.69, 2.69, 2.71, 2.71, 2.72, 2.72, 2.78, 2.78, 2.82, 2.82, 2.82, 2.82]}, "widening_over_the_clean_boundary_A": 0.01, "grains'_slide_from_the_start_A": 0.0, "largest_change_in_a_distance_under_3.5_A_from_the_start_A": 0.01, "guest's_Bader_charge_e": 1.85}, "notes_on_the_results": {"doubts": ["In r²SCAN and PBEsol and LAK this cell or the clean one lacks the second, refined self-consistent run, so their difference is less sure.", "In the transmission's longer slab r²SCAN leaves a force of 0.17 eV/Å on a relaxed atom."]}}, {"guests_per_nm2": 4.18, "guests'_spacing_along_their_rows_and_between_those_A": [2.7, 8.8], "doubts": ["Some of these results are doubtful; see the notes after them."], "results": {"r²SCAN": {"specific_resistance_fOhm_m2": 0.747, "conductance_per_fOhm_m2": 0.7077, "perfect_crystal's_ballistic_conductance_per_fOhm_m2": 1.5, "percent_of_channels_reflected": 52.9, "program's_estimate_of_the_k_sum's_error_in_the_conductance_percent": 0.6}, "PBEsol": {"specific_resistance_fOhm_m2": 0.746, "conductance_per_fOhm_m2": 0.7066, "perfect_crystal's_ballistic_conductance_per_fOhm_m2": 1.49, "percent_of_channels_reflected": 52.7, "program's_estimate_of_the_k_sum's_error_in_the_conductance_percent": 0.6}, "LAK": {"specific_resistance_fOhm_m2": 0.756, "conductance_per_fOhm_m2": 0.7039, "perfect_crystal's_ballistic_conductance_per_fOhm_m2": 1.5, "percent_of_channels_reflected": 53.2, "program's_estimate_of_the_k_sum's_error_in_the_conductance_percent": 0.6}}, "clean_boundary's_specific_resistance_fOhm_m2": {"r²SCAN": 0.466, "PBEsol": 0.472, "LAK": 0.466}, "added_resistance_fOhm_m2": {"r²SCAN": 0.28, "PBEsol": 0.274, "LAK": 0.289}, "added_as_percent_of_the_clean": {"r²SCAN": 60, "PBEsol": 58, "LAK": 62}, "agreement": "All 3 methods with a value have it raise the resistance, by 58% to 62%.", "in_r²SCAN": {"guest's_neighbours_within_1.25_times_its_shortest_bonds_A": {"Ru": [2.65, 2.65, 2.69, 2.69, 2.82, 2.82, 2.82, 2.82, 2.82, 2.83], "Al": [2.7, 2.7]}, "widening_over_the_clean_boundary_A": 0.03, "grains'_slide_from_the_start_A": 0.01, "largest_change_in_a_distance_under_3.5_A_from_the_start_A": 0.06, "guest's_Bader_charge_e": 1.71}, "notes_on_the_results": {"doubts": ["In r²SCAN and PBEsol and LAK this cell or the clean one lacks the second, refined self-consistent run, so their difference is less sure.", "In the transmission's longer slab r²SCAN leaves a force of 0.16 eV/Å on a relaxed atom."]}}], "the_boundary": {"about": "In r²SCAN, for the clean boundary in the periodic bicrystal. A bond joins atoms within 3.24 Å. An atom is disturbed if its neighbours lie, as a root mean square, over a tenth of the shortest bond from their places in either grain.", "lattice_constants_A": [2.704, 2.704, 4.262], "energy_J_m2": 1.03, "excess_volume_A3_per_A2": 0.12, "repeat's_area_A2": 23.9, "the_boundary's_plane_is": "a mirror", "disturbed_atoms_per_nm2": 25.1, "net_bonds_missing_per_nm2": 12.5, "shortest_distances_A": {"bicrystal": {"Ru–Ru": 2.35}, "bulk": {"Ru–Ru": 2.64}}}, "structure_at_4.18_guests_per_nm2": {"guest's_place_among_the_atoms_between_counted_from_0": 17, "repeat_in_the_plane_A": [[2.7041, 0.0, 0.0], [-1.352, 8.8405, 0.0]], "lower_crystal": {"fills_the_heights_below_A": 2.881, "vectors_A": [[-2.7041, 0.0, 0.0], [-1.3521, -8.8405, 0.0], [0.0, -4.1101, 1.1291]], "atoms_A": [["Ru", 1.352, 1.241, 6.738], ["Ru", 2.704, -0.607, 8.056]]}, "atoms_between_A": [["Ru", 0.0, 4.731, 3.363], ["Ru", 1.352, 6.988, 3.539], ["Ru", 0.0, 0.618, 4.478], ["Ru", 1.352, 2.883, 4.665], ["Ru", 1.352, 5.349, 5.608], ["Ru", 0.0, 7.607, 5.803], ["Ru", 1.352, 1.236, 6.726], ["Ru", 0.0, 3.501, 6.925], ["Ru", 0.0, 5.984, 7.897], ["Ru", 1.352, 8.243, 8.042], ["Ru", 0.0, 1.85, 9.011], ["Ru", 1.352, 4.102, 9.161], ["Ru", 1.352, 6.588, 10.139], ["Ru", 1.352, 0.018, 10.306], ["Ru", 1.352, 2.451, 11.224], ["Ru", 0.0, 4.708, 11.399], ["Ru", 0.0, 0.575, 12.548], ["Al", 0.0, 7.14, 12.55], ["Ru", 0.0, 4.708, 13.699], ["Ru", 1.352, 2.451, 13.874], ["Ru", 1.352, 0.017, 14.792], ["Ru", 1.352, 6.586, 14.96], ["Ru", 1.352, 4.101, 15.937], ["Ru", 0.0, 1.849, 16.086], ["Ru", 1.352, 8.242, 17.056], ["Ru", 0.0, 5.983, 17.201], ["Ru", 0.0, 3.5, 18.173], ["Ru", 1.352, 1.235, 18.372], ["Ru", 0.0, 7.606, 19.295], ["Ru", 1.352, 5.348, 19.49], ["Ru", 1.352, 2.882, 20.433], ["Ru", 0.0, 0.617, 20.62], ["Ru", 1.352, 6.987, 21.559], ["Ru", 0.0, 4.73, 21.735]], "upper_crystal": {"fills_the_heights_above_A": 22.217, "vectors_A": [[2.7041, 0.0, 0.0], [1.3521, 8.8405, 0.0], [0.0, 4.1101, 1.1291]], "atoms_A": [["Ru", 2.704, -0.608, 17.042], ["Ru", 1.352, 1.24, 18.36]]}}, "run_times": ["r²SCAN relaxation between two leads, in our DFT code (58 atoms): 13 s on one H200.", "r²SCAN relaxation of a bicrystal and its third vector, in our DFT code (132 atoms): 13 s on one H100.", "r²SCAN relaxation of a bicrystal and its third vector, in our DFT code (132 atoms): 54 s on 32 vCPUs (AMD EPYC).", "r²SCAN relaxation between two leads, in our DFT code, 2 runs (58 to 174 atoms): 14 to 24 s each on one H100.", "r²SCAN transmission in our DFT code, 2 runs (86 to 258 atoms): 187 to 301 s each on one H100.", "PBEsol transmission in our DFT code, 2 runs (86 to 258 atoms): 117 to 299 s each on one H100.", "LAK transmission in our DFT code, 2 runs (86 to 258 atoms): 150 to 369 s each on one H100.", "r²SCAN transmission in our DFT code (86 atoms): 397 s on 32 vCPUs (AMD EPYC).", "PBEsol transmission in our DFT code (86 atoms): 585 s on 32 vCPUs (Intel Xeon).", "LAK transmission in our DFT code (86 atoms): 2,266 s on 32 vCPUs (AMD EPYC 9755).", "r²SCAN relaxation of a bicrystal and its third vector, in our DFT code, 2 runs (44 atoms): 75 to 81 s each on 16 vCPUs (Intel Xeon)."]}